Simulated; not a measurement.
{"formula": "C16H18N2O", "space_group": "P-1", "property": "effective masses", "method": {"name": "r²SCAN+rVV10 without spin–orbit coupling or phonons, as the bare bands' conductivity masses, averaged over each edge's carriers at 300 K", "program": "The DFT code and BoltzTraP2 26.3.1"}, "notes": ["A carrier's mass is the harmonic mean over directions.", "The distance to the next band is the least at one k-point, among the states within 0.1 eV of the edge.", "A density-of-states mass gives the effective density of states at 300 K, and can lie under the conductivity mass where a band isn't parabolic.", "Values are capped at 50 mₑ. A heavier mass is only rough, and the interpolation's noise can make it far too light.", "Coordinates of k are in the reciprocal axes of the conventional cell.", "The remaining notes are on the crystal's structure and ground state.", "In a crystal of molecules, the gap in r²SCAN+rVV10 was typically 35 to 45% narrower than by G₀W₀ in our tests."], "values": {"electron_mass_mₑ": 18, "electron_masses_by_direction_mₑ": {"at 21° from a": 11, "at 14° from b": 21, "at 18° from the normal to the ab plane": 47}, "electron_density_of_states_mass_mₑ": 7.5, "effective_density_of_conduction_states_at_300_K_per_cm3": 5.1e+20, "conduction_bottom_at": "zone-boundary point k = (0, 0.5, 0.5)", "distance_to_the_next_conduction_band_eV": 0.1, "hole_mass_mₑ": 39, "hole_masses_by_direction_mₑ": {"along a": 17, "at 12° from b": "over 50", "at 2° from the normal to the ab plane": "over 50"}, "hole_density_of_states_mass_mₑ": 11, "effective_density_of_valence_states_at_300_K_per_cm3": 9.1e+20, "valence_top_at": "zone-boundary point k = (0, 0.5, 0.5)", "distance_to_the_next_valence_band_eV": 0.1}, "structure": {"cell": {"a": 6.879, "b": 8.708, "c": 11.957, "alpha": 71.86, "beta": 80.18, "gamma": 79.15}, "sites": [["C", "2i", 0.0251, 0.2294, 0.432], ["C", "2i", 0.0353, 0.8973, 0.1624], ["C", "2i", 0.0274, 0.3745, 0.8163], ["C", "2i", 0.0881, 0.2049, 0.8507], ["C", "2i", 0.1614, 0.5644, 0.2196], ["C", "2i", 0.1784, 0.6751, 0.6033], ["C", "2i", 0.1957, 0.63, 0.7351], ["C", "2i", 0.2203, 0.8353, 0.2017], ["C", "2i", 0.2174, 0.3171, 0.0219], ["C", "2i", 0.2257, 0.5224, 0.5595], ["C", "2i", 0.2261, 0.4711, 0.9242], ["C", "2i", 0.2852, 0.6681, 0.2276], ["C", "2i", 0.2751, 0.1217, 0.9037], ["C", "2i", 0.291, 0.707, 0.7905], ["C", "2i", 0.3091, 0.6085, 0.9085], ["C", "2i", 0.3356, 0.7873, 0.5374], ["H", "2i", 0.015, 0.1803, 0.5285], ["H", "2i", 0.0181, 0.9728, 0.8607], ["H", "2i", 0.0685, 0.1271, 0.394], ["H", "2i", 0.0635, 0.2948, 0.0549], ["H", "2i", 0.1429, 0.306, 0.4044], ["H", "2i", 0.1123, 0.442, 0.5946], ["H", "2i", 0.2117, 0.4346, 0.2397], ["H", "2i", 0.2338, 0.5597, 0.463], ["H", "2i", 0.2864, 0.3243, 0.0952], ["H", "2i", 0.3166, 0.9167, 0.2081], ["H", "2i", 0.3044, 0.9028, 0.5595], ["H", "2i", 0.3336, 0.8151, 0.4419], ["H", "2i", 0.3474, 0.8217, 0.7504], ["H", "2i", 0.375, 0.6348, 0.9749], ["H", "2i", 0.3693, 0.4524, 0.584], ["H", "2i", 0.4334, 0.6173, 0.2529], ["H", "2i", 0.4518, 0.1155, 0.026], ["H", "2i", 0.4851, 0.7288, 0.5585], ["O", "2i", 0.3686, -0.0025, 0.8785], ["N", "2i", 0.1531, 0.4842, 0.8198], ["N", "2i", 0.3305, 0.1794, 0.983]], "relaxed_in": "r²SCAN+rVV10", "starting_structure": "a measured one from the Crystallography Open Database"}, "ground_state": {"method": "r²SCAN+rVV10", "program": "dft", "energy_above_hull_meV_per_atom": 150, "magnetic_order": "none"}, "notes_on_the_results": {"notes": ["Holes, whose edge lies at the zone-boundary point k = (0, 0.5, 0.5): 16.9 mₑ along a, 66 at 12° from b and 410 at 2° from the normal to the ab plane, with a harmonic mean of 39.0. Their density-of-states mass, with all bands and valleys, is 11.0 mₑ. At the edge's own wavevector, the next band lies 0.22 eV lower. Among the states within 0.1 eV of the edge, that vertical distance falls to about 0.10 eV.", "The remaining notes are on the crystal's structure and ground state.", "Its volume ends 7% smaller than in the measured structure from which it began. The calculation leaves out thermal and zero-point expansion."], "on_the_method": {"known_error": "We have no test on crystals of molecules or on bands as narrow as its electrons' and holes', whose masses depend strongly on the functional, and whose real carriers often hop as small polarons."}}, "run_times": {"this_property": ["r²SCAN+rVV10 single point with band energies, 4 runs (74 atoms, 18 k-points): from 25 s (bands at 46 k-points) to 1.7 min (bands at 320 k-points) on 16 vCPUs, summing to 3.2 min.", "BoltzTraP2, band interpolation and Boltzmann transport (74 atoms, 4 bands, 79 irreducible k-points): 2 s on 4 vCPUs (Intel Xeon).", "Together these used 52 vCPU-minutes."]}}